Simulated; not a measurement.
{"formula": "CrVO4", "space_group": "P2_1", "property": "effective masses", "method": {"name": "r²SCAN+U without spin–orbit coupling or phonons, as the bare bands' conductivity masses, averaged over each edge's carriers at 300 K", "program": "The DFT code and BoltzTraP2 26.3.1"}, "notes": ["A carrier's mass is the harmonic mean over directions.", "The distance to the next band is the least at one k-point, among the states within 0.1 eV of the edge.", "A density-of-states mass is that of one band with both spins which would hold as many carriers.", "The moments are held in their order, which a real crystal may have lost at 300 K. Another order, even of nearly the same energy, can halve or double a heavy mass.", "These masses can depend strongly on the U, and with the same U two codes differed by a quarter in one of our tests. Real carriers in such a crystal may hop as small polarons, which are left out.", "Coordinates of k are in the reciprocal axes of the conventional cell.", "The remaining notes are on the crystal's structure and ground state.", "In our tests on oxides, the gap in r²SCAN with a U missed measured ones by 0.5 eV on average, and was about as often too wide as too narrow.", "r²SCAN+U can choose the wrong magnetic order, or give one to a crystal that really has none."], "caution": "Some of these results are doubtful; see the notes after them.", "values": {"electron_mass_mₑ": 3.6, "electron_masses_by_direction_mₑ": {"along b": 2.5, "at 19° from c": 3.3, "at 19° from the normal to the bc plane": 6.7}, "electron_density_of_states_mass_mₑ": 2.9, "effective_density_of_conduction_states_at_300_K_per_cm3": 1.2e+20, "conduction_bottom_at": "near k = (0.03, 0.01, −0.13)", "distance_to_the_next_conduction_band_of_its_spin_eV": 0.09, "distance_to_the_conduction_bottom_of_the_other_spin_eV": 0.19, "hole_mass_mₑ": 3.2, "hole_masses_by_direction_mₑ": {"at 3° from [101]": 2.0, "along b": 4.2, "at 4° from [10−1]": 4.9}, "hole_density_of_states_mass_mₑ": 2.2, "effective_density_of_valence_states_at_300_K_per_cm3": 8.2e+19, "valence_top_at": "zone-boundary point k = (0.5, 0, 0)", "distance_to_the_next_valence_band_of_its_spin_eV": 0.37, "distance_to_the_valence_top_of_the_other_spin_eV": 0.97}, "structure": {"cell": {"a": 5.339, "b": 4.575, "c": 5.394, "beta": 114.93}, "sites": [["Cr", "2a", 0.0006, 0, 0.25], ["V", "2a", 0.4757, 0.4477, 0.2393], ["O", "2a", 0.1694, 0.6849, 0.1179], ["O", "2a", 0.1693, 0.8158, 0.614], ["O", "2a", 0.3548, 0.1961, 0.4116], ["O", "2a", 0.357, 0.2933, 0.9186]], "relaxed_in": "r²SCAN+U (U = 1 eV on Cr and 1 eV on V)", "starting_structure": "a calculated one from the Alexandria database"}, "ground_state": {"method": "r²SCAN+U", "program": "dft", "energy_above_hull_meV_per_atom": 37, "magnetic_order": "ferromagnetic"}, "notes_on_the_results": {"notes": ["The gap of these bands, 0.84 eV, is well under HSE06's, 2.01, but HSE06 can overstate the gaps of such compounds, so either may be the nearer.", "The remaining notes are on the crystal's structure and ground state.", "The crystal's relaxation began in space group P2_1/c with 12 atoms in the primitive cell, and didn't keep that symmetry.", "The crystal lies 37 meV per atom above another structure of this formula, a measured one (COD 1537316) in space group Cmcm.", "The gap depends on the magnetic order: on the k-points of the final runs in r²SCAN+U, an order with opposed spins at +14.2 meV per Cr has a gap about 0.5 eV wider than the given order's."], "on_the_method": {"known_error": "We have no test on magnets or on bands as narrow as its electrons' and holes', whose masses depend strongly on the functional and the U, and whose real carriers often hop as small polarons."}}, "run_times": {"this_property": ["r²SCAN+U single point with band energies, 6 runs (12 atoms, 320 k-points, spin-polarised): from 15 s (bands at 1 k-point) to 49 s (bands at 320 k-points) on 16 vCPUs (AMD EPYC), summing to 3.1 min.", "BoltzTraP2, band interpolation and Boltzmann transport (12 atoms, 9 bands, 475 irreducible k-points): 10 s on 4 vCPUs (AMD EPYC).", "Together these used 51 vCPU-minutes."]}}